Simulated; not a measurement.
{"formula": "MnBO3", "space_group": "P-1", "property": "a calculation that gave no result", "of": {"calculation": "magnetocrystalline anisotropy", "settings": {"functional": "r2SCAN", "self-consistent": false}}, "method": {"name": "magnetocrystalline anisotropy, for the crystal as relaxed in r²SCAN+U (U = 1.7 eV on Mn)", "program": "dft"}, "notes": ["The remaining notes are on the crystal's structure and ground state.", "In our tests on oxides, the gap in r²SCAN with a U missed measured ones by 0.5 eV on average, and was about as often too wide as too narrow.", "r²SCAN+U can choose the wrong magnetic order, or give one to a crystal that really has none."], "caution": "The crystal's structure or ground state is in some doubt; see the notes after the results.", "structure": {"cell": {"a": 4.66, "b": 5.521, "c": 7.346, "alpha": 75.28, "beta": 87.58, "gamma": 88.36}, "sites": [["Mn", "1a", 0, 0, 0], ["Mn", "1b", 0, 0, 0.5], ["Mn", "1e", 0.5, 0.5, 0], ["Mn", "1h", 0.5, 0.5, 0.5], ["B", "2i", 0.0133, 0.5067, 0.2612], ["B", "2i", 0.4838, -0.0002, 0.7575], ["O", "2i", 0.151, 0.6477, 0.1004], ["O", "2i", 0.1717, 0.3661, 0.4055], ["O", "2i", 0.1894, 0.0038, 0.7641], ["O", "2i", 0.2819, 0.5034, 0.7297], ["O", "2i", 0.364, 0.1639, 0.1055], ["O", "2i", 0.3691, 0.8413, 0.3904]], "relaxed_in": "r²SCAN+U (U = 1.7 eV on Mn)", "starting_structure": "a calculated one from the Materials Project"}, "ground_state": {"method": "r²SCAN+U", "program": "dft", "energy_above_hull_meV_per_atom": 12, "magnetic_order": "ferromagnetic"}, "notes_on_the_results": {"notes": ["The anisotropy is not settled, since the spins' response to spin–orbit coupling comes out unstable. An unstable response may be the method's fault, or the calculated collinear order may be no minimum.", "The remaining notes are on the crystal's structure and ground state.", "Started from a learned potential's guess instead, DFT relaxes the crystal into another form, with space group C2/c and 9.15 Å³ per atom, which is 12 meV per atom lower.", "The crystal lies 12 meV per atom above another structure of this formula, one from the Materials Project in space group C2/c."]}, "run_times": {"this_calculation": ["r²SCAN single point with force-theorem magnetic anisotropy, stopped by an error, 3 runs (20 atoms, 90 k-points, spin-polarised): 37 to 89 s each on 16 vCPUs, summing to 3.1 min."]}}